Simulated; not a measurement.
{"formula": "Cs5Nb2S4Cl9", "space_group": "Immm", "property": "phonon spectrum", "method": {"name": "harmonic phonons by finite displacements in r²SCAN+rVV10", "program": "The DFT code for the forces and phonopy 4.13 for the interpolation, with our own scripts for the force constants and sums", "known_error": "In our tests of r²SCAN on insulators without moments, the highest optical frequency at Γ, without any longitudinal shift, was typically 1.3% from the measured one (91 crystals) and the entropy at 298 K 1.2% (62), with nine in ten within about 6 and 4%, but one soft polar mode was 30% too low."}, "notes": ["The force constants are from frozen waves at 5 distinct wavevectors, on a superlattice that is at least 14 Å across.", "The LO–TO splitting is from Born charges and ε∞ found by perturbation theory with r²SCAN.", "The sums over the modes are given whether or not the crystal survives to each temperature, and leave out anharmonicity and thermal expansion.", "An instability between the calculated wavevectors could be missed, as could a weak one to a uniform strain.", "The Debye temperature is that of a Debye spectrum with the same mean frequency, and can lie far from the usual one, which rests on the sound waves.", "The dispersion's lines are in the reciprocal axes of the conventional cell, and run from Γ up to the wave that doubles the primitive cell. A point with * is interpolated, which is least sure for the lowest branches, and can make a real mode imaginary. At ζ = 0 the longitudinal modes have their shift for that direction.", "Wavevectors q are in the reciprocal axes of the conventional cell.", "The remaining notes are on the crystal's structure and ground state.", "The gap in r²SCAN+rVV10 is typically 20 to 30% too narrow, by our tests."], "values": {"has_imaginary_modes": false, "highest_frequency_cm-1": 601, "optical_frequencies_at_gamma_cm-1": [28, 30, 48, 49, 52, 54, 54, 59, 60, 61, 63, 63, 64, 68, 71, 80, 84, 84, 92, 102, 111, 113, 117, 118, 128, 140, 147, 148, 150, 152, 160, 163, 178, 184, 185, 188, 189, 194, 200, 205, 206, 215, 217, 219, 222, 232, 261, 286, 293, 306, 309, 314, 330, 341, 353, 590, 601], "frequencies_at_zone_boundary_cm-1": {"q = (0, 1/2, 1/2)": [21, 22, 24, 27, 38, 49, 49, 52, 53, 54, 55, 60, 61, 61, 63, 65, 70, 72, 73, 81, 84, 97, 108, 110, 113, 114, 121, 128, 140, 148, 149, 149, 151, 163, 165, 178, 183, 185, 188, 188, 199, 201, 203, 206, 215, 218, 222, 228, 232, 267, 286, 293, 309, 310, 314, 332, 343, 353, 590, 601], "q = (0, 0, 1)": [24, 30, 32, 34, 40, 42, 45, 53, 53, 55, 57, 60, 60, 64, 66, 67, 68, 69, 72, 74, 84, 96, 104, 110, 113, 113, 122, 127, 140, 148, 150, 150, 158, 163, 163, 179, 181, 184, 185, 187, 200, 203, 205, 206, 216, 218, 220, 222, 232, 270, 286, 293, 308, 312, 314, 334, 341, 352, 590, 601], "q = (1/2, 0, 1/2)": [31, 32, 39, 42, 46, 47, 49, 51, 52, 55, 55, 59, 62, 63, 64, 70, 75, 77, 82, 83, 90, 96, 104, 111, 114, 120, 125, 133, 138, 142, 144, 152, 152, 154, 168, 181, 181, 184, 188, 191, 195, 198, 201, 206, 212, 219, 227, 234, 234, 259, 285, 293, 303, 307, 317, 323, 335, 358, 595, 597], "q = (1/2, 1/2, 0)": [33, 36, 38, 42, 42, 47, 51, 52, 54, 54, 57, 58, 61, 66, 67, 72, 74, 76, 78, 82, 93, 94, 103, 109, 112, 120, 124, 133, 138, 142, 143, 149, 154, 155, 168, 179, 183, 185, 188, 191, 192, 198, 200, 205, 213, 222, 226, 234, 238, 259, 285, 293, 303, 307, 318, 323, 336, 358, 595, 596]}, "dispersion_cm-1": {"(ζ, 0, 0)": {"ζ = 0": [0, 0, 0, 29, 30, 48, 49, 52, 54, 54, 59, 60, 61, 63, 65, 68, 70, 71, 80, 84, 92, 93, 102, 111, 116, 117, 118, 128, 140, 147, 148, 150, 152, 160, 165, 178, 184, 185, 188, 189, 194, 201, 205, 206, 215, 217, 219, 228, 232, 261, 286, 293, 306, 309, 314, 330, 341, 358, 592, 601], "ζ = 1/2*": [28, 30, 37, 42, 47, 48, 51, 52, 53, 54, 55, 57, 61, 62, 70, 71, 76, 76, 77, 84, 91, 96, 103, 113, 113, 120, 125, 133, 138, 142, 144, 152, 152, 154, 168, 180, 180, 185, 188, 191, 195, 198, 201, 206, 213, 219, 226, 234, 235, 259, 285, 292, 303, 307, 317, 323, 335, 358, 595, 597], "ζ = 1": [24, 30, 32, 34, 40, 42, 45, 53, 53, 55, 57, 60, 60, 64, 66, 67, 68, 69, 72, 74, 84, 96, 104, 110, 113, 113, 122, 127, 140, 148, 150, 150, 158, 163, 163, 179, 181, 184, 185, 187, 200, 203, 205, 206, 216, 218, 220, 222, 232, 270, 286, 293, 308, 312, 314, 334, 341, 352, 590, 601]}, "(0, ζ, 0)": {"ζ = 0": [0, 0, 0, 28, 30, 48, 49, 52, 54, 54, 59, 61, 61, 63, 63, 65, 68, 71, 84, 84, 84, 92, 105, 111, 113, 118, 125, 128, 140, 147, 148, 150, 152, 163, 169, 178, 184, 185, 188, 189, 194, 201, 205, 206, 215, 217, 222, 232, 236, 261, 286, 293, 306, 309, 314, 330, 344, 353, 590, 601], "ζ = 1/2*": [21, 26, 28, 30, 37, 37, 46, 50, 54, 55, 56, 58, 62, 62, 65, 66, 71, 71, 78, 79, 84, 98, 108, 110, 113, 115, 120, 127, 140, 148, 149, 149, 151, 163, 167, 178, 180, 185, 188, 189, 197, 202, 202, 206, 215, 217, 222, 232, 232, 266, 286, 293, 306, 311, 314, 331, 343, 353, 590, 600], "ζ = 1": [24, 30, 32, 34, 40, 42, 45, 53, 53, 55, 57, 60, 60, 64, 66, 67, 68, 69, 72, 74, 84, 96, 104, 110, 113, 113, 122, 127, 140, 148, 150, 150, 158, 163, 163, 179, 181, 184, 185, 187, 200, 203, 205, 206, 216, 218, 220, 222, 232, 270, 286, 293, 308, 312, 314, 334, 341, 352, 590, 601]}, "(0, 0, ζ)": {"ζ = 0": [0, 0, 0, 28, 30, 48, 49, 52, 54, 54, 59, 60, 61, 63, 63, 65, 68, 71, 80, 84, 92, 92, 102, 111, 113, 117, 124, 128, 140, 147, 148, 150, 152, 160, 163, 178, 185, 188, 188, 189, 194, 201, 205, 207, 215, 217, 219, 222, 232, 271, 286, 293, 309, 314, 316, 330, 341, 353, 590, 601], "ζ = 1/2*": [14, 20, 29, 30, 40, 45, 46, 51, 53, 53, 57, 58, 60, 62, 62, 66, 71, 72, 75, 84, 85, 94, 103, 110, 113, 115, 123, 128, 140, 148, 150, 150, 154, 161, 163, 178, 184, 185, 186, 188, 198, 202, 205, 206, 215, 218, 220, 222, 232, 270, 286, 294, 308, 314, 314, 332, 341, 353, 590, 601], "ζ = 1": [24, 30, 32, 34, 40, 42, 45, 53, 53, 55, 57, 60, 60, 64, 66, 67, 68, 69, 72, 74, 84, 96, 104, 110, 113, 113, 122, 127, 140, 148, 150, 150, 158, 163, 163, 179, 181, 184, 185, 187, 200, 203, 205, 206, 216, 218, 220, 222, 232, 270, 286, 293, 308, 312, 314, 334, 341, 352, 590, 601]}}, "density_of_states": {"bin_width_cm-1": 40, "percent_of_modes": [7, 25, 12, 13, 13, 13, 2, 8, 5, 0, 0, 0, 0, 0, 3, 0]}, "mean_frequency_cm-1": 164, "mean_frequency_by_element_cm-1": {"Cs": 59, "Nb": 222, "S": 283, "Cl": 158}, "debye_temperature_of_the_mean_frequency_K": 315, "widest_gap_cm-1": 231, "branch_groups": [{"branches": 35, "range_cm-1": [0, 169], "kinetic_energy_percent": {"Cs": 43, "Cl": 42}}, {"branches": 14, "range_cm-1": [178, 238], "kinetic_energy_percent": {"Cl": 78, "S": 17}}, {"branches": 1, "range_cm-1": [258, 271], "kinetic_energy_percent": {"Cl": 73, "S": 23}}, {"branches": 2, "range_cm-1": [285, 294], "kinetic_energy_percent": {"S": 74, "Cl": 23}}, {"branches": 5, "range_cm-1": [303, 344], "kinetic_energy_percent": {"Nb": 50, "S": 45}}, {"branches": 1, "range_cm-1": [352, 359], "kinetic_energy_percent": {"Nb": 52, "S": 45}}, {"branches": 2, "range_cm-1": [590, 601], "kinetic_energy_percent": {"S": 99}}], "zero_point_energy_meV_per_atom": 30.6, "vibrational_free_energy_meV_per_atom": {"50 K": 29, "100 K": 23, "200 K": 0, "298 K": -35, "600 K": -183, "1000 K": -440}, "vibrational_entropy_J_per_K_mol_atoms": {"50 K": 6.8, "100 K": 15.8, "200 K": 29.2, "298 K": 38.2, "600 K": 54.9, "1000 K": 67.5}, "isochoric_heat_capacity_J_per_K_mol_atoms": {"50 K": 9.6, "100 K": 16.5, "200 K": 21.6, "298 K": 23.2, "600 K": 24.5, "1000 K": 24.8}, "isochoric_specific_heat_at_298_K_J_per_g_K": 0.358, "mean_on_site_force_constant_N_per_m": {"Cs": 31, "Nb": 342, "S": 203, "Cl": 59}, "rms_displacement_along_one_axis_at_298_K_Å": {"Cs": 0.158, "Nb": 0.118, "S": 0.143, "Cl": 0.15}, "rms_displacement_along_one_axis_at_0_K_Å": {"Cs": 0.05, "Nb": 0.039, "S": 0.056, "Cl": 0.062}, "rms_displacement_by_axis_at_298_K_Å": {"Cs": {"a": 0.173, "b": 0.149, "c": 0.152}, "Nb": {"a": 0.112, "b": 0.132, "c": 0.108}, "S": {"a": 0.128, "b": 0.164, "c": 0.133}, "Cl": {"a": 0.158, "b": 0.143, "c": 0.147}}}, "structure": {"cell": {"a": 7.167, "b": 10.336, "c": 16.25}, "sites": [["Cs", "2a", 0, 0, 0], ["Cs", "8l", 0, 0.2798, 0.3369], ["Nb", "4j", 0.5, 0, 0.4106], ["S", "8n", 0.2475, 0.4029, 0], ["Cl", "2b", 0, 0.5, 0.5], ["Cl", "8l", 0, 0.254, 0.1295], ["Cl", "8m", 0.2596, 0, 0.2962]], "relaxed_in": "r²SCAN+rVV10", "starting_structure": "a calculated one from the Materials Project"}, "ground_state": {"method": "r²SCAN+rVV10", "program": "dft", "energy_above_hull_meV_per_atom": 0, "magnetic_order": "none"}, "notes_on_the_results": {"notes": ["The optical frequencies at Γ are without the shift of the longitudinal modes, which takes none above the highest.", "The zone's boundary is listed only where a wave doubles the cell. The softest mode there has 35% of its kinetic energy on Cs, 23% on Cl, 21% on S and 21% on Nb."]}, "run_times": {"this_property": ["r²SCAN+rVV10 single point, 88 runs: from 19 s (20 atoms, 64 k-points) to 62 s (40 atoms, 32 k-points) on 16 vCPUs, summing to 55 min.", "r²SCAN DFPT permittivity and Born charges with their ground state (20 atoms, 24 k-points, further k-points of its own for the field's response): 22 s on 16 vCPUs (AMD EPYC).", "phonopy, phonon spectrum and thermal properties from given force constants (20 atoms): 9 s on 4 vCPUs (Intel Xeon).", "phonopy, phonon density of states from given force constants (20 atoms): 3 s on 4 vCPUs (Intel Xeon).", "phonopy, phonon dispersion from given force constants (20 atoms): 2 s on 4 vCPUs (Intel Xeon).", "Together these used 15 vCPU-hours."]}}